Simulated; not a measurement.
{"formula": "BaMgBiF", "space_group": "P4/nmm", "property": "point defect", "of": {"defect": "F on Bi's site"}, "method": {"name": "r²SCAN+rVV10 supercell at one k-point, searched from several starting structures in PBEsol, relaxed in VASP, given its energies by single points in our DFT code, corrected for its size, and set against HSE06's band edges", "program": "VASP 6.6.1 for the supercells' structures, with our DFT code for their energies, our DFT code for the band edges and the permittivity, and pydefect 0.10.1 for the correction", "known_error": "This sort of defect wasn't checked systematically, but donors' levels deeper than 0.1 eV were 0.4 eV from measured ones on average, and anion vacancies' 0.6 eV; formation energies were 0.5 eV off for Schottky and Frenkel pairs, nearly all in halides, and a like calculation of neutral oxygen vacancies was 0.8 eV off. All those tests but the oxygen vacancies' had VASP's energies for the supercells, and not our DFT code's. The cells weren't relaxed again in our DFT code, which would usually change the energies only slightly. A capture's relaxation and emission peak are more sensitive to that."}, "notes": ["Charges from +2 to 0 were calculated, in a supercell of 48 atoms whose images lie 10.4 Å apart. There, at one mean-value k-point, away from Γ, VASP relaxed ten defect structures with PBEsol, and then, with r²SCAN+rVV10, the best at each charge that the defect held. A relaxation stops, often at its first step in the second functional, once it is predicted to gain under 4 meV more in the first or 8 meV in the second, and that gain is counted. One that runs out of steps may have up to 50 meV left. The size correction (after Kumagai and Oba) uses a static permittivity of 14.4 to 15.7 by axis.", "F₂ is taken as no richer than at 1000 K and 1 bar, and all else is at 0 K.", "Only the nearest neighbours are listed, so longer bonds may be left out.", "The remaining notes are on the crystal's structure and ground state.", "Without spin–orbit coupling, the gap in r²SCAN+rVV10 of a compound of Pb, Bi or Po can be far wider than the real one, as it is in PbTe and Bi₂Te₃.", "With spin–orbit coupling a gap in r²SCAN+rVV10 is usually too narrow, so it needn't be nearer the real one than the gap without."], "caution": "Some of these results are doubtful; see the notes after them.", "values": {"host_band_gap_eV": 1.5, "stable_charges": [2, 1, 0], "further_charges_may_be_stable": true, "transition_levels": [{"charges": "+2/+1", "above_valence_band_eV": 0.39, "below_conduction_band_eV": 1.11}, {"charges": "+1/0", "above_valence_band_eV": 0.77, "below_conduction_band_eV": 0.73}], "formation_energy_with_fermi_level_at_valence_band_top_eV": {"+2": 0.55, "+1": 0.94, "0": 1.71}, "formation_energy_with_fermi_level_in_mid_gap_eV": 1.69, "growth_for_these_energies": {"favours_the_defect": "most", "chemical_potentials_from_elements_at_0_K_eV": {"F": -5.89, "Bi": -1.71}, "in_equilibrium_with": ["elemental Mg", "solid BaF₂ from the Materials Project"]}, "opposite_growth": {"chemical_potentials_from_elements_at_0_K_eV": {"F": -5.41, "Bi": -0.2}, "in_equilibrium_with": ["solid BaMgBi₂ from our own calculations"], "adds_to_formation_energy_eV": 1.03}, "unpaired_electrons": {"+2": 0, "+1": 1, "0": 0}, "capture_of_a_carrier": {"charge_before": 0, "captures": "hole", "zero_phonon_line_eV": 0.77, "relaxation_energy_eV": 0.37, "mean_phonon_energy_meV": 24, "huang_rhys_factor": 15.2, "classical_barrier_to_nonradiative_capture_eV": 0.11, "emission_peak_if_radiative_eV": 0.4, "emission_width_at_300_K_eV": 0.34}}, "structure": {"origin_choice": 2, "cell": {"a": 4.656, "c": 9.748}, "sites": [["Ba", "2c", 0.25, 0.25, 0.3655], ["Mg", "2a", 0.75, 0.25, 0], ["Bi", "2c", 0.25, 0.25, 0.8156], ["F", "2b", 0.75, 0.25, 0.5]], "relaxed_in": "r²SCAN+rVV10", "starting_structure": "a calculated one, made by putting other elements into a structure from the Materials Project or the Crystallography Open Database and relaxing it with the learned potential PET-OMat"}, "ground_state": {"method": "r²SCAN+rVV10", "program": "our DFT code", "energy_above_hull_meV_per_atom": 0, "magnetic_order": "none"}, "notes_on_the_results": {"notes": ["Aligned by the mean electrostatic potential, HSE06's valence-band top lies 0.17 eV below r²SCAN+rVV10's, and its conduction-band bottom 0.04 eV above r²SCAN+rVV10's, whose gap is 1.29 eV with the supercell's settings. These values leave out spin–orbit coupling, which narrows the ground state's gap by 0.56 eV. Unless it is said below, a deep level stays put while those edges move, so its depth changes by that edge's shift.", "The formation energies and levels are from single points in our DFT code with r²SCAN+rVV10, at the same k-point, on the structures that VASP relaxed: the perfect cell's and the defect's at charges of +2, +1 and 0. The elements' energies are our DFT code's too, as the chemical potentials are. The structures, the spins, the orbitals that decide which states count and the relaxation that follows a capture are VASP's. So are r²SCAN's own gap and band edges above.", "At a charge of +2, it has 2 Mg at 1.97 Å and 1 Ba at 3.38 Å, where Bi had 4 Mg at 2.94 Å and 4 Ba at 3.74 Å (of which 3 Ba are now 4.32 to 5.15 Å away and 2 Mg are now 3.53 to 3.62 Å away), and lies 1.3 Å off the site. At a charge of +1, with one unpaired electron and 56% of the atoms' spin on three Bi and two Mg, it has 2 Mg at 1.98 Å and 1 Ba at 2.83 Å, where Bi had 4 Mg at 2.94 Å and 4 Ba at 3.74 Å (of which 3 Ba are now 4.26 to 5.33 Å away and 2 Mg are now 3.80 to 3.83 Å away), and lies 1.6 Å off the site. At a charge of 0, it has 2 Mg at 1.97 to 2.00 Å and 1 Ba at 2.67 Å, where Bi had 4 Mg at 2.94 Å and 4 Ba at 3.74 Å (of which 3 Ba are now 4.30 to 5.44 Å away and 2 Mg are now 3.88 Å away), and lies 1.7 Å off the site.", "At a charge of 0 the defect can capture a hole from the valence-band top, which frees 0.77 eV. The atoms then move, by 2.7 amu^½ Å in mass-weighted distance, and give 0.37 eV to phonons, so the emission peaks at 0.40 eV. Of that relaxation, 0.12 eV is the correction for the cell's size, mostly for the ions' polarisation beyond it. The motion and its forces are only those within the cell. By the forces that set off that motion, the phonons' mean energy is 24 meV, and so the Huang–Rhys factor is 15. That makes the band 0.22 eV wide at half its height in the cold, and 0.34 eV at 300 K. The two states' parabolas cross 0.11 eV up, which is the classical barrier to capture without light. Any error in HSE06's gap passes into these energies. Stiff modes rule the phonons' mean energy, so the Huang–Rhys factor is a lower bound. In our tests in GaN, this method's emission peaks were 0.15 to 0.9 eV too low.", "No run was made at a negative charge, since the search stops where PBEsol shows no level of the defect's own for more electrons, so such a state isn't ruled out."]}, "run_times": {"this_property": ["Our DFT code, r²SCAN single point, 2 runs (8 atoms): 9 s (75 k-points) and 16 s (192 k-points) on 4 vCPUs (AMD EPYC).", "Our DFT code, r²SCAN single point with band energies, 2 runs (8 atoms, 75 k-points): 7 s (bands at 3 k-points) and 25 s (bands at 58 k-points) on 4 vCPUs (AMD EPYC).", "Our DFT code, HSE06 single point (8 atoms, 64 k-points): 24 s on 16 vCPUs (AMD EPYC).", "Our DFT code, r²SCAN single point with band energies (8 atoms, 147 k-points, bands at 4 k-points): 11 s on 4 vCPUs (AMD EPYC).", "Our DFT code, r²SCAN DFPT Γ-point phonons, permittivity and Born charges with their ground state (8 atoms, 100 k-points, 500-point k-mesh for the density and further k-points of its own for the field's response): 59 s on 16 vCPUs (AMD EPYC).", "pydefect, finite-size charge corrections, 11 runs: 2 to 3 s each on 4 vCPUs, summing to 23 s.", "Our DFT code, r²SCAN+rVV10 single point, 4 runs (48 atoms, 1 k-point): from 18 s (charged cell) to 42 s (spin-polarised, charged cell) on 4 vCPUs (Intel Xeon), summing to 1.7 min.", "Our DFT code, r²SCAN+rVV10 single point with band energies (8 atoms, 147 k-points, bands at 4 k-points): 8 s on 4 vCPUs (Intel Xeon).", "Its runs, timed or not, include those on the perfect crystal, and any on an element, but not those behind its hull of competing phases."]}}